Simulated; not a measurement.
{"formula": "MgHgSe2", "space_group": "Cm", "property": "dielectric response", "method": {"name": "r²SCAN perturbation theory for the field, and r²SCAN+rVV10 finite displacements for the vibrations, at 0 K", "program": "dft", "known_error": "In our tests against measurements, in r²SCAN, electronic permittivities of main-group and closed-shell compounds were typically 4% too high (65 crystals), and static ones under 20 were 4% off (85, mostly measured at room temperature)."}, "notes": ["In our tests on crystals that have gaps under 1.5 eV and no Pb or Bi, the electronic permittivity was up to 40% off.", "The indices and the reflectance, at normal incidence, hold well below the gap and above the vibrations, and the polarisability is by Clausius and Mossotti's relation. A single permittivity is a mean over directions, and the single index and the reflectance follow from the mean electronic permittivity. The principal indices are listed lowest first, and the birefringence is their spread.", "Tensors have x along a and y in the plane of a and b, and a Born tensor is that of the atom at its site's listed position, with a row for each direction of the field. An element's sites are numbered in the structure's order.", "The listed frequencies are harmonic, at Γ and transverse, with each degenerate set given once. Stability away from Γ wasn't calculated.", "The static permittivity is for a cell that keeps its shape, so it leaves out any part from a piezoelectric strain.", "The values leave out spin–orbit coupling.", "The remaining notes are on the crystal's structure and ground state.", "Without spin–orbit coupling, a narrow gap in r²SCAN+rVV10 of a compound of Sb, Te, Hg or Tl can be too wide as well as too narrow."], "caution": "Some of these results are doubtful; see the notes after them.", "values": {"static_permittivity": 12.6, "electronic_permittivity": 6.66, "ionic_permittivity": 5.99, "refractive_index": 2.58, "principal_refractive_indices": [2.539, 2.558, 2.643], "birefringence": 0.104, "reflectance_below_the_gap": 0.195, "electronic_polarisability_Å3_per_formula_unit": 17.1, "static_permittivity_tensor": [[12.9, 0, 0], [0, 14.1, 0], [0, 0, 10.9]], "electronic_permittivity_tensor": [[6.51, 0, -0.05], [0, 6.99, 0], [-0.05, 0, 6.48]], "born_charges_e": [{"site": "Mg1", "mean": 1.94, "tensor": [[1.85, 0, 0.43], [0, 1.87, 0], [-0.27, 0, 2.1]]}, {"site": "Mg2", "mean": 1.95, "tensor": [[1.98, 0, -0.32], [0, 1.74, 0], [0.3, 0, 2.14]]}, {"site": "Hg1", "mean": 2.63, "tensor": [[2.66, 0, -0.38], [0, 2.83, 0], [0.19, 0, 2.42]]}, {"site": "Hg2", "mean": 2.64, "tensor": [[2.63, 0, 0.27], [0, 2.86, 0], [-0.24, 0, 2.43]]}, {"site": "Se1", "mean": -2.37, "tensor": [[-2.18, 0, 0.03], [0, -2.64, 0], [-0.12, 0, -2.3]]}, {"site": "Se2", "mean": -2.38, "tensor": [[-2.29, 0, -0.01], [0, -2.61, 0], [0.02, 0, -2.23]]}, {"site": "Se3", "mean": -2.22, "tensor": [[-2.42, 0, 0], [0, -2.01, 0], [0.05, 0, -2.24]]}, {"site": "Se4", "mean": -2.19, "tensor": [[-2.23, 0, -0.02], [0, -2.03, 0], [0.08, 0, -2.31]]}], "infrared_active_frequencies_cm-1": [19, 26, 36, 47, 55, 58, 107, 126, 145, 146, 151, 153, 165, 166, 179, 275, 277, 279, 286, 288, 295], "permittivity_that_each_adds": [0.0, 0.28, 1.18, 0.19, 0.81, 0.0, 0.51, 0.1, 0.83, 0.14, 0.4, 0.01, 0.1, 0.21, 0.0, 0.01, 0.48, 0.13, 0.37, 0.21, 0.02], "other_optical_frequencies_cm-1": [], "highest_polar_longitudinal_frequency_cm-1": 315}, "structure": {"cell": {"a": 14.17, "b": 4.289, "c": 7.339, "beta": 100.29}, "sites": [["Mg", "2a", 0, 0, 0], ["Mg", "2a", 0.2525, 0, 0.7483], ["Hg", "2a", 0.5027, 0, 0.5032], ["Hg", "2a", 0.75, 0, 0.2372], ["Se", "2a", 0.0693, 0, 0.7], ["Se", "2a", 0.3118, 0, 0.4379], ["Se", "2a", 0.5585, 0, 0.1754], ["Se", "2a", 0.8164, 0, 0.9197]], "relaxed_in": "r²SCAN+rVV10", "starting_structure": "a calculated one from the Alexandria database"}, "ground_state": {"method": "r²SCAN+rVV10", "program": "dft", "energy_above_hull_meV_per_atom": 35, "magnetic_order": "none"}, "notes_on_the_results": {"notes": ["The least direct gap is only 1.03 eV in r²SCAN+rVV10, whose gaps are usually too narrow, so the electronic permittivity and the figures that grow with it may be too large. In our tests r²SCAN's ε∞ was 7% above measurement in GaAs, but 29% in Cu₂O, whose band edge has d states.", "Of the 5.99 that the ions add to the mean permittivity, 1.18 comes from the vibration at 36 cm⁻¹ (kinetic energy 53% Se, 30% Hg and 17% Mg), 0.83 from that at 145 cm⁻¹ (82% Se and 17% Hg) and 0.81 from that at 55 cm⁻¹ (53% Se, 29% Hg and 18% Mg). The lowest vibration that adds 0.1 or more is at 26 cm⁻¹ (71% Hg and 26% Se), and adds 0.28. The polar vibrations' mean frequency, weighted by what each adds and taken over inverse squares, is 57 cm⁻¹.", "The lowest optical vibration's kinetic energy is 83% Hg and 17% Se, and the highest one's 88% Mg and 11% Se.", "The lowest frequency is too near zero to tell whether the crystal would distort, since for such a vibration a real one under 20 cm⁻¹ can't be told from an imaginary one."]}, "run_times": {"this_property": ["r²SCAN+rVV10 finite-difference Γ-point phonons with their ground state (8 atoms, 120 k-points): 3.6 min on 16 vCPUs (Intel Xeon).", "r²SCAN DFPT permittivity and Born charges with their ground state (8 atoms, 120 k-points, 945-point k-mesh for the density and further k-points of its own for the field's response): 2.2 min on 16 vCPUs (AMD EPYC).", "Together these used 93 vCPU-minutes."]}}